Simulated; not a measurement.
{"formula": "C14H32N2O8P2", "space_group": "P-1", "property": "band gap", "method": {"name": "HSE06, without phonons or spin–orbit coupling, but for the values that name the coupling", "program": "dft", "known_error": "In our tests on crystals of molecules or rare-gas atoms, HSE06's gap was 2 to 4.6 eV narrower than our G₀W₀'s and 3.8 narrower than one measured band gap, though 0.3 above one edge of absorption."}, "notes": ["HSE06's band edges were sought on its k-mesh, at points where the ground state's bands lie at or near their edges, and where its own levels pointed to a narrower gap. So a place that symmetry doesn't fix is usually taken from those bands, and is only rough.", "Coordinates of k are in the reciprocal axes of the conventional cell."], "structure": {"cell": {"a": 8.284, "b": 8.538, "c": 8.462, "alpha": 106.85, "beta": 114.37, "gamma": 96.17}, "sites": [["C", "2i", -0.0039, 0.3701, 0.2459], ["C", "2i", 0.0421, 0.5495, 0.2586], ["C", "2i", 0.0967, 0.1878, 0.409], ["C", "2i", 0.2474, 0.1842, 0.5837], ["C", "2i", 0.2638, 0.7604, 0.2778], ["C", "2i", 0.4381, 0.795, 0.2644], ["C", "2i", 0.4974, 0.7473, 0.7647], ["H", "2i", -0.0058, 0.2814, 0.1213], ["H", "2i", 0.0371, 0.8465, 0.5953], ["H", "2i", 0.0722, 0.4326, 0.8552], ["H", "2i", 0.0618, 0.636, 0.3931], ["H", "2i", 0.095, 0.0968, 0.2857], ["H", "2i", 0.1404, 0.6614, 0.7634], ["H", "2i", 0.1571, 0.7958, 0.1747], ["H", "2i", 0.2149, 0.0622, 0.5978], ["H", "2i", 0.2043, 0.2245, 0.965], ["H", "2i", 0.2597, 0.2853, 0.707], ["H", "2i", 0.2866, 0.8366, 0.4177], ["H", "2i", 0.3336, 0.0285, 0.9263], ["H", "2i", 0.3669, 0.5059, 0.5791], ["H", "2i", 0.4002, 0.4619, 0.2777], ["H", "2i", 0.4268, 0.6991, 0.1379], ["H", "2i", 0.4632, 0.9199, 0.2546], ["P", "2i", 0.2714, 0.1102, 0.0536], ["O", "2i", 0.1299, 0.3542, 0.4083], ["O", "2i", 0.2056, 0.585, 0.2431], ["O", "2i", 0.3661, 0.8101, 0.7154], ["O", "2i", 0.4141, 0.208, 0.5741], ["N", "2i", 0.487, 0.5837, 0.6902]], "relaxed_in": "r²SCAN+rVV10", "starting_structure": "a measured one from the Crystallography Open Database"}, "values": {"band_gap_eV": 5.67, "gap_type": "indirect", "valence_top_at": "zone-boundary point k = (0.5, −0.5, 0)", "conduction_bottom_at": "Γ", "least_direct_gap_eV": 5.76, "least_direct_gap_at": "near k = (0.11, −0.17, 0.07)", "band_gap_with_spin_orbit_eV": 5.67}, "ground_state": {"method": "r²SCAN+rVV10", "program": "dft", "energy_above_hull_meV_per_atom": 304, "band_gap_eV": 4.58, "magnetic_order": "none"}, "notes_on_the_results": {"notes": ["Spin–orbit coupling doesn't change the gap in r²SCAN on this structure, and so is taken not to change HSE06's.", "The remaining notes are on the crystal's structure and ground state.", "Its volume ends 6% smaller than in the measured structure from which it began. The calculation leaves out thermal and zero-point expansion."]}, "run_times": {"this_property": ["HSE06 single point with band energies (58 atoms, 18 k-points, bands at 8 k-points): 20 s on 32 vCPUs (AMD EPYC).", "r²SCAN single point, 2 runs (58 atoms): 7 s (3×3×3 k-mesh) and 21 s (96 k-points) on 16 vCPUs (AMD EPYC).", "r²SCAN single point with band energies, 3 runs (58 atoms, 3×3×3 k-mesh): from 10 s (bands at 15 k-points) to 23 s (bands at 107 k-points) on 16 vCPUs (AMD EPYC), summing to 45 s.", "r²SCAN+SOC single point with band energies (58 atoms, 3×3×3 k-mesh, with a search for the band edges over many further k-points): 19 s on 16 vCPUs (AMD EPYC).", "Together these used 35 vCPU-minutes.", "Of these, the runs added for a study of the band edges with spin–orbit coupling (methods run: r²SCAN, r²SCAN+SOC) used 25 vCPU-minutes.", "A calculation may also rest on runs that weren't added for it."]}}